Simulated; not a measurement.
{"formula": "YAg2F6", "space_group": "Immm", "property": "magnetic ground state among collinear orders", "method": {"name": "r²SCAN", "program": "dft", "known_error": "On oxides and halides that come out as metals without a U in our tests, it told rightly whether a magnet has a net moment or is an antiferromagnet in 25 of 44, and gave moments to 32 of 38 that have no magnetic order. Its competing phases and elements may have used any of our builds. Put on one zero, their energies agreed within 0.13 meV per atom in nine of ten, but about one magnetic run in fifty ended in another state."}, "notes": ["The moments are spins alone, and a site's is that within a sphere whose radius is about 0.4 of its atom's shortest bond.", "A label such as F2 counts that element's sites, in the structure's order.", "Without a U, r²SCAN can turn an insulating oxide or halide with moments into a metal.", "r²SCAN can give a metal moments that are too large, or that the real one lacks, and can choose the wrong order."], "caution": "Some of these results are doubtful; see the notes after them.", "values": {"magnetic_order": "ferromagnetic", "kind_of_order_is_decided_in_this_method": false, "net_moment_μB_per_formula_unit": 1.0, "magnetisation_T": 0.094, "site_moments_μB": {"Ag": 0.34, "F2": 0.08}, "spin_polarisation_at_fermi_level_percent": -100, "whole_band_gap_of_the_insulating_spin_eV": 3.73, "list_of_orders": [{"order": "spins opposed in none of the Ag–Ag pairs at 3.74 Å, all at 3.85 Å and none at 4.12 Å", "energy_meV_per_magnetic_atom": -0.1}, {"order": "parallel spins", "energy_meV_per_magnetic_atom": 0}, {"order": "spins opposed in none of the Ag–Ag pairs at 3.74 Å, half at 3.85 Å and none at 4.12 Å", "energy_meV_per_magnetic_atom": 0.1}, {"order": "spins opposed in none of the Ag–Ag pairs at 3.74 Å, all at 3.85 Å and all at 4.12 Å", "energy_meV_per_magnetic_atom": 0.3}, {"order": "spins opposed in all of the Ag–Ag pairs at 3.74 Å, half at 3.85 Å and all at 4.12 Å", "energy_meV_per_magnetic_atom": 48}]}, "structure": {"cell": {"a": 3.736, "b": 5.462, "c": 12.158}, "sites": [["Ag", "4i", 0, 0, 0.3307], ["Y", "2a", 0, 0, 0], ["F", "4h", 0, 0.2712, 0.5], ["F", "8l", 0, 0.2491, 0.1539]], "relaxed_in": "r²SCAN", "starting_structure": "a calculated one from the Alexandria database"}, "ground_state": {"method": "r²SCAN", "program": "dft", "energy_above_hull_meV_per_atom": 47}, "notes_on_the_results": {"notes": ["By their coarse meshes of k-points, the list's energies can be several meV off.", "The polarisation is averaged over about 0.1 eV, and is negative since it favours the minority spin.", "The magnetic order is undecided, since the lowest states are too close to rank with confidence. One of them has opposed spins and no net moment, and the values are for another.", "This is the lowest state found from 12 collinear starts. The list's distances and energies, per Ag, are from rougher runs with fewer k-points, on the structure relaxed from parallel spins. With the full k-points, and relaxed only where that promised a gain, the best other state lies within 0.1 meV per Ag of it. The list leaves out further states, from +0.5 up.", "It is a half-metal, with its gap in the majority spin."]}}